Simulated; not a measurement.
{"title": "F• breaking the Ge–Ge chain bond of (*Ge)(*GeF)₂GeF, on Ge(110), with one F on each top Ge atom", "sort": "a radical's attack on a chain bond", "process": "chemical etching, by neutral molecules or atoms in a vacuum, with no ions, light or solvent", "equation": "(*Ge)(*GeF)₂GeF + F(g) → (*Ge)(*GeF)GeF₂ + *GeF•", "notation": "A star marks an atom that is bound to the rest of the solid, a dot a dangling bond, and (g) one molecule or atom in the gas.", "surface": "Ge(110), with one F on each top Ge atom. It was made from the H-ended face, with F in place of each H.", "molecules": ["F, fluorine atom"], "series": [{"series": "A radical breaks one of a surface atom's bonds (the surface: Ge(110), with one F on each top Ge atom; the site: 1; the bond: to *GeF (a chain bond); the atom's end groups: F; the atom's bonds to the solid: 3; the atom that the radical attacks: the reacting one)", "what_changes": "the etchant", "here": "F"}, {"series": "A radical breaks one of a surface atom's bonds (the etchant: F; the surface: Ge(110), with one F on each top Ge atom; the site: 1; the atom's end groups: F; the atom's bonds to the solid: 3; the atom that the radical attacks: the reacting one; the kind of bond: one to the solid)", "what_changes": "the bond", "here": "to *GeF (a chain bond)"}, {"series": "A radical breaks one of a surface atom's bonds (the etchant: F; the atom's end groups: F; the atom's bonds to the solid: 3; the atom that the radical attacks: the reacting one; the kind of bond: one to the solid)", "what_changes": "the surface and its site, and where an atom has unlike bonds the one that breaks", "here": "Ge(110), with one F on each top Ge atom; site 1; (*Ge)(*GeF)₂GeF; bond to *GeF (a chain bond)"}, {"series": "A radical breaks one of a surface atom's bonds (the etchant: F; the surface: Ge(110), with one F on each top Ge atom; the site: 1; the atom's end groups at first: F; the atom that the radical attacks: the reacting one; the kind of bond: one to the solid; the earlier steps' gas: F₂)", "what_changes": "the number of earlier steps on that atom, and where an atom has unlike bonds the one that breaks", "here": "0, (*Ge)(*GeF)₂GeF, bond to *GeF (a chain bond)"}], "method": {"slab": "The slab was cut from the bulk crystal, with 5 atomic layers and an H-capped back. The lowest layer and its H are held. For this record DFT relaxed all but the 24 held atoms of the slab's 84 (Ge₆₀H₁₂F₁₂), in a periodic cell of 12.00 by 11.31 Å at 90° (1.36 nm²) that is 22.5 Å high.", "dft": "Plane-wave PAW DFT, with a cutoff of 570 eV (around which the plane waves fade out), a 2×2 mesh of k-points shifted from Γ by 0.5 and 0.5 of a step, Gaussian smearing of 0.01 eV and a dipole correction. Each gas is one molecule in a box, at the same cutoff. Structures were converged on r²SCAN+rVV10's own forces, to 0.03 eV/Å unless a doubt says otherwise, by our optimiser, in which a learned potential only chooses the next point. Each energy is then a single point with a search for lower electronic states, magnetic ones included. The values in HSE06-D3(BJ), rev-vdW-DF2 and RPBE are such single points on r²SCAN+rVV10's structures, and not those methods' own minima or saddles. RPBE has no dispersion term, so can put a state that dispersion binds, as it does a large adsorbed molecule, far too high.", "search": "Paths were searched with the potential PET-MAD (PET-MAD-S 1.6, learned from r²SCAN without spin), with D3(BJ) added. From 2 choices of reacting atoms it relaxed 80 poses with the bonds half made, tried to climb from 7 of them to saddles, and drove the bonds from 26 other starts, and found 0 paths. A path, or another reaction altogether, may exist. Beside those counts, a second search from 27 new starts, with another learned potential, offered DFT no further path. Paths that begin after some other reaction were refused. That was so for 19 of the first search's tries, so another reaction may come first. Products with no other broken bond were also sought from every side of the bond. In a further try DFT led the etchant to the bond along 5 open lines, which PET-MAD had helped to choose. On a line, one of the etchant's atoms was held near points 0.2 Å apart while the rest relaxed roughly, and was then let go. Saddles were sought freely from the humps of any line that ended as asked. Of 5 starts, 3 gave the step's new bonds with no other change, and 2 took the etchant to another atom or bond. DFT then repeated 1 refused start, from this try or the earlier searches, with the same step at any atom that is equivalent by symmetry now counting. That gave no whole path that could be used.", "zero_point_terms": "They are harmonic, from the vibrations of 9 atoms at and around the reacting bonds, with all the others held.", "warnings": "The optimiser's points go through the program's interface for dynamics, which can warn of a trajectory's energy whenever the search jumps to an unrelated structure. A real change of electronic state at a given structure shows against its single point, and is then listed as a doubt."}, "known_errors": ["For five abstractions of H from silanes and germane by H or Br atoms in the gas, whose measured activation energies are 0.03 to 0.22 eV, r²SCAN+rVV10 and HSE06-D3(BJ) gave no barrier, and CCSD(T) on r²SCAN+rVV10's paths was 67% too low, so all missed our mark. The highest step of one atom's removal didn't predict the measured activation energies of eight whole etches of Si and SiO₂, and missed our mark. Three of those, all by halogens or their atoms, had a stage for which no path to a stable product was found, and the other five were off by 0.8 eV on average (about 80%).", "In a random 44 steps with a whole barrier, a harder search from another seed moved that by a mean 0.04 eV (3%), and lowered no highest saddle by over 0.05 eV, but in two it found only a barrier 0.3 or 0.5 eV (5 or 48%) higher. Of eight with a partial or stray path, it lowered one by 1.05 eV (75% of those barriers' mean). Of 11 with no barrier, it gave a saddle in one. ", "Energies are electronic ones, extrapolated to no smearing, with no zero-point, thermal or entropy terms and no spin–orbit coupling. They hold for this slab and coverage, and the slab's size wasn't varied for this case.", "So the lack of a path doesn't show that this step is hard."], "doubts": ["Semilocal DFT spreads an unpaired electron too widely, which usually lowers a radical's barriers, and can remove them."], "reacting_bonds": {"mechanism_searched": "The radical binds to the reacting Ge atom, and the bond parts. An attack on the bond's other atom is another step.", "where_the_product's_search_began": "directly", "bonds_to_form": ["Ge49–F85"], "bonds_to_break": ["Ge49–Ge57"]}, "outcome": "No path for this step was found, so the barrier is unknown. The search ended thus: “The search with the potential found no path.” The product is the lowest that a separate search with the potential found, relaxed by DFT.", "values": [{"quantity": "barrier", "definition": "No path was found.", "eV": null}, {"quantity": "reaction energy", "definition": "The energy of the surface after the step less that of the reactants apart. It's negative where the step releases energy.", "eV": {"r²SCAN+rVV10": -2.66, "HSE06-D3(BJ)": -2.26, "rev-vdW-DF2": -2.98, "RPBE": -2.17}, "agreement": "The slab's 3 methods with dispersion agree on the sign, and span 0.72 eV, or 27% of r²SCAN+rVV10's value. RPBE, without dispersion, has the same sign as r²SCAN+rVV10.", "zero_point_term_to_add_eV": {"r²SCAN+rVV10": 0.04}}], "states": {"about": "All of these are r²SCAN+rVV10's, unless a key names another method. An atom's number is its place in the cell, and a bonded neighbour is any atom within about 1.3 times the sum of the covalent radii, which at a saddle can be a mere contact. Energies count from the surface before the step, with any arriving gas far away. Bader's charges are left out where their basins were doubtful, and on a slab with covalent bonds between like atoms, where their signs can mislead. Löwdin's are on another scale, and are too positive by the electrons that their orbitals miss, as their mean shows. Atoms' moments are Hirshfeld's. A slab's gap and edges are those of the whole thin slab at its k-points, surface states and underside included, so they aren't the material's own. Those points omit Γ, so they can overstate even the slab's gap, and serve only to compare states. The dipole is the whole cell's, and is positive where its positive end is on top.", "in_order": [{"state": "the surface before the step", "is": "a minimum", "lengths_Å": {"Ge49–Ge57": 2.43}, "bonded_neighbours_Å": {"Ge49": "F73 1.73, Ge57 2.43, Ge55 2.43, Ge45 2.45", "Ge57": "F81 1.73, Ge51 2.43, Ge49 2.43, Ge40 2.45"}, "loewdin_charges_e": {"Ge49": 0.57, "Ge57": 0.58, "mean of all atoms": 0.03}, "gap_eV": {"r²SCAN+rVV10": 2.06, "HSE06-D3(BJ)": 2.45}, "band_edges_from_the_vacuum_eV": {"r²SCAN+rVV10": {"highest_filled": -7.53, "lowest_empty": -5.47}, "HSE06-D3(BJ)": {"highest_filled": -7.82, "lowest_empty": -5.37}}, "dipole_e_Å": -1.92}, {"state": "the arriving gas", "is": "an atom of F", "bonded_neighbours_Å": {"F85": "none"}, "loewdin_charges_e": {"F85": 0.0, "mean of all atoms": 0.0}, "moments_muB": {"molecule": 1.0, "F85": 1.0}}, {"state": "the surface after the step", "is": "a minimum", "energy_eV": -2.66, "lengths_Å": {"Ge49–F85": 1.82, "Ge49–Ge57": 3.53}, "bonded_neighbours_Å": {"Ge49": "F73 1.71, F85 1.82, Ge45 2.42, Ge55 2.45", "Ge57": "F81 1.78, Ge40 2.55, Ge51 2.55", "F85": "Ge49 1.82"}, "loewdin_charges_e": {"Ge49": 1.0, "Ge57": 0.69, "F85": -0.48, "mean of all atoms": 0.03}, "moments_muB": {"cell": 1.0, "Ge57": 0.36, "Ge51": 0.12}, "gap_eV": {"r²SCAN+rVV10": 0.71, "HSE06-D3(BJ)": 1.06}, "band_edges_from_the_vacuum_eV": {"r²SCAN+rVV10": {"highest_filled": -6.78, "lowest_empty": -6.07}, "HSE06-D3(BJ)": {"highest_filled": -7.03, "lowest_empty": -5.97}}, "dipole_e_Å": -1.72}]}, "structures": {"about": "Positions in Å of the reacting groups and the atoms that hold them, with the vacuum along +z. The minima and saddles are r²SCAN+rVV10's. The slab is periodic in its plane, so two bonded atoms may be printed a cell apart.", "the surface before the step": "Ge40 8.00 4.24 13.22; Ge45 6.00 0.00 13.22; Ge49 6.00 1.43 15.21; Ge51 10.00 1.43 15.21; Ge55 4.00 2.81 15.22; Ge57 8.00 2.81 15.22; F73 6.00 0.36 16.57; F81 8.00 3.88 16.58", "the surface after the step": "Ge40 8.10 4.36 13.31; Ge45 5.86 -0.22 13.10; Ge49 5.82 1.16 15.08; Ge51 9.96 1.53 15.36; Ge55 4.03 2.82 15.25; Ge57 8.39 3.50 15.69; F73 6.52 0.42 16.45; F81 6.80 3.18 16.41; F85 7.30 1.89 14.32"}, "run_times": ["r²SCAN+rVV10 relaxation, with the learned potential PET-MAD choosing the steps, 7 runs (84 to 85 atoms): 72 to 4,983 s each on 16 vCPUs (AMD EPYC, Intel Xeon, Intel Xeon 6975P-C).", "r²SCAN+rVV10 single point, with a search for lower electronic states, 9 runs (84 to 85 atoms): 165 to 1,011 s each on 16 vCPUs (AMD EPYC, AMD EPYC 9755, Intel Xeon).", "search for the step's paths with the learned potential PET-MAD and D3(BJ), 2 runs (85 atoms): 1,713 to 2,732 s each on 16 vCPUs (AMD EPYC).", "starts for a second search with the learned potential PET-MAD and D3(BJ), 2 runs (85 atoms): 134 to 136 s each on 8 vCPUs (AMD EPYC).", "searches for saddles and their ends with a learned potential, and not DFT, 2 runs (85 atoms): 7 to 43 s each on one shared H100.", "search for the lowest product with the learned potential PET-MAD and D3(BJ) (85 atoms): 283 s on 16 vCPUs (AMD EPYC).", "r²SCAN+rVV10 relaxation of a molecule in the DFT code, with the learned potential PET-MAD choosing the steps (1 atoms): 19 s on 8 vCPUs (AMD EPYC).", "r²SCAN+rVV10 single point of a molecule in the DFT code, with a search for lower electronic states (1 atoms): 22 s on 8 vCPUs (AMD EPYC).", "rev-vdW-DF2 single point of a molecule in the DFT code, with a search for lower electronic states (1 atoms): 17 s on 8 vCPUs (AMD EPYC).", "RPBE single point of a molecule in the DFT code, with a search for lower electronic states (1 atoms): 8 s on 8 vCPUs (AMD EPYC).", "HSE06-D3(BJ) single point of a molecule in the DFT code, with a search for lower electronic states (1 atoms): 10 s on 8 vCPUs (AMD EPYC).", "rev-vdW-DF2 single point, with a search for lower electronic states, 4 runs (84 to 85 atoms): 126 to 278 s each on 16 vCPUs (AMD EPYC, AMD EPYC 9755).", "RPBE single point, with a search for lower electronic states, 4 runs (84 to 85 atoms): 107 to 221 s each on 16 vCPUs (AMD EPYC, Intel Xeon).", "HSE06-D3(BJ) single point, with a search for lower electronic states, 4 runs (84 to 85 atoms): 27 to 33 s each on one H100.", "r²SCAN+rVV10 force constants by finite differences in the DFT code, 4 runs (84 to 85 atoms): 475 to 5,842 s each on 16 vCPUs (AMD EPYC, Intel Xeon).", "r²SCAN+rVV10 force constants by finite differences in the DFT code (1 atoms): 24 s on 8 vCPUs (AMD EPYC).", "r²SCAN+rVV10 search for saddles and their ends in the DFT code, with the learned potential PET-MAD choosing the steps (85 atoms): 2,410 s on 16 vCPUs (AMD EPYC).", "single points of a molecule or a capped cluster in HSE06-D3(BJ), ωB97M-V, r²SCAN+rVV10, in a triple-zeta basis, in the DFT code, 3 runs (1 to 24 atoms): 3 to 86 s each on 8 vCPUs (AMD EPYC, Intel Xeon).", "search for open lines to the bond with the learned potential PET-MAD and D3(BJ) (85 atoms): 644 s on 16 vCPUs (AMD EPYC).", "r²SCAN+rVV10 search for a direct attack in the DFT code, with the learned potential PET-MAD choosing the steps, 6 runs (85 atoms): 3,466 to 13,998 s each on 16 vCPUs (AMD EPYC, Intel Xeon).", "search for an intact product with the learned potential PET-MAD and D3(BJ) (85 atoms): 416 s on 16 vCPUs (AMD EPYC)."]}